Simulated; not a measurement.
{"film": "amorphous SiOₓ with x = 1.5", "guest": "Tl", "charge": "+1", "method": "Plane-wave PAW DFT in our DFT code, at Γ, in fixed periodic cells with one added atom of the guest. Many starts were proposed by a learned potential, and r²SCAN found every structure here, with a cutoff of 330 eV, coarse grids and a held total spin. Energies are single points at those structures, with a free spin and the program's search for lower electronic states, in r²SCAN, r²SCAN+rVV10 and PBEsol at 570 eV, and in HSE06 and DD-PBE0 at 510 eV. (The cutoffs are smooth, and the program's warnings quote their upper ends, 10% higher.) Another method may prefer another site, spin or path than r²SCAN's. DD-PBE0 is PBE0 with 1/ε∞ of exact exchange, here 0.39. A full shell with a wide gap was tested for a magnetic state only in r²SCAN. There is no spin–orbit coupling, and no thermal or zero-point term. A cell's highest filled and lowest empty Kohn–Sham levels are given where they lie at the guest, shifted for its images, which can put them outside the gap.", "cells": "The film is modelled by 5 periodic cells, with no surface, which were chosen from 12 for a low energy and a wide gap. Each was built from chosen groups, with no dangling bond, by Wooten, Winer and Weaire's bond switching on our own rough springs, at a chosen 2.2 g/cm³, so its chemistry is assumed, and a deposited film has more defects. The learned potential PET-MAD-S 1.6 then relaxed each, with or without a brief anneal, and kept whichever of 60 or more local disturbances lowered it, and r²SCAN+rVV10 relaxed it to zero stress. This record uses 2 of them.", "check_against_measurements": "This film and charge haven't been checked. In the method's main check, which it missed, singly charged ions' barriers in SiO₂ and As₂Se₃ were about a quarter too low. Six looser comparisons were from 56% too low to 31% too high, and four disputed or doubtful measurements were missed by factors of 2 to 9.", "known_errors": "Cells' barriers scatter by a median 21% of their mean. A missed chain leaves a barrier too high, and a missed site too low. Searched twice as hard from another seed, 11 barriers under 2.8 eV moved by a mean of 7% (37% at worst). Higher ones are usually too high: 11 moved by a mean of 12% (39% at worst), mostly downwards. The RPA, at r²SCAN's structures, differed from 113 full shells' barriers by a mean of 4%, and VASP's r²SCAN from 14 barriers by 1%. In cells four times as large, 9 barriers at charge +1 moved by a mean of 1.4%, and 3 other saddles weren't found again. Real films have rarer and deeper traps, and other defects, than a few small cells do.", "film_alone": {"atoms_in_a_cell": {"Si": 44, "O": 66}, "density_g_per_cm3": 2.22, "r²SCAN_permittivity_at_Γ_as_a_median_of_three_cells": {"static": 4.45, "optical": 2.58}, "gap_at_Γ_eV": {"r²SCAN": 3.25, "r²SCAN+rVV10": 3.2, "PBEsol": 2.83, "HSE06": 4.02, "DD-PBE0": 5.84}}, "definitions": "A cell's barrier is the highest top on the lowest chain of hops found that takes the guest from its lowest site to a site at least 10 Å away, and counts from the lowest site. The search, in r²SCAN, pulled the guest from the low sites in many directions, ran elastic bands between some of them, converged the saddles that mattered, and relaxed to both sides of each. The other methods were run only at the first site and r²SCAN's one or two highest tops, so they can miss their own highest. It's that atom's own barrier, with no field and no other defect. The charge is the whole cell's, and the barrier has no correction for its images. The film's strain energy is that of its atoms as they stand, with the guest taken away, over the untouched film. Its lasting change compares the last site with the first, each emptied and relaxed. Two of the film's atoms count as bonded up to 0.33 Å over their covalent radii's sum, unless both are Si, Ge, B or P and they share two or more N, O or C neighbours. A bond is listed as broken or made only if their distance also changes by over 0.5 Å, and a metal's contacts with metals, Si or Ge aren't listed.", "this_charge's_mean_energy_over_the_stablest_at_mid-gap_eV": {"r²SCAN": 0.0, "HSE06": 0.0}, "mean_barrier_eV": {"r²SCAN": 1.76, "r²SCAN+rVV10": 1.73, "PBEsol": 1.52, "HSE06": 1.86, "DD-PBE0": 1.83}, "methods_spread_percent_of_r²SCAN's": 19, "methods_agree_on_the_cells'_order": false, "rates": {"about": "log₁₀ of the rate a second of such a move, from each method's mean barrier, with an assumed prefactor of 10¹³ a second, no field, and the film and the charge unchanged. An error of 0.2 eV is 1.5 powers of ten at 400 °C.", "100 °C": {"r²SCAN": -10.8, "r²SCAN+rVV10": -10.4, "PBEsol": -7.5, "HSE06": -12.1, "DD-PBE0": -11.7, "r²SCAN's_slowest_and_fastest_cells": [-11.2, -10.5]}, "400 °C": {"r²SCAN": -0.2, "r²SCAN+rVV10": 0.0, "PBEsol": 1.6, "HSE06": -0.9, "DD-PBE0": -0.7, "r²SCAN's_slowest_and_fastest_cells": [-0.4, 0.0]}}, "by_cell": {"cell 1": {"search": "144 pulls and 3 bands met 16 sites and 7 converged saddles, in 4,072 force calls, of which the last 3,600 gained little or nothing.", "barrier_eV": {"r²SCAN": 1.79, "r²SCAN+rVV10": 1.79, "PBEsol": 1.57, "HSE06": 1.78, "DD-PBE0": 1.74, "r²SCAN in VASP 6.6.1": 1.8}, "r²SCAN": {"lowest_site": {"film's_bonds_changed": "none", "neighbours_Å": "none (the nearest is O at 2.84)", "cell's_moment_μB": 0, "film's_strain_energy_eV": 0.24, "atoms_within_3.6_Å_of_the_guest_xyz": "O 1.37 1.45 -2.01; O -0.60 2.66 -0.77; O -1.08 -1.47 -2.25; O -0.13 -2.96 1.01; O -1.44 -1.29 2.54; O 1.10 -1.35 2.72; O 2.90 -0.51 -1.44; O -2.76 0.48 -1.80; O 1.81 -2.72 -0.69; Si -0.19 -2.31 2.50; Si 0.48 2.83 -2.02; O 3.12 -1.29 1.10; Si -2.69 -1.11 -2.09"}, "highest_top": {"distance_from_the_lowest_site_Å": 9.1, "film's_bonds_changed_since_then": "none", "neighbours_Å": "O 2.50, O 2.50, O 2.59", "cell's_moment_μB": 0, "film's_strain_energy_eV": 1.06, "atoms_within_3.6_Å_of_the_guest_xyz": "O -0.66 -2.28 -0.78; O 1.77 0.22 1.75; O -1.08 2.30 -0.54; O -0.07 2.09 1.87; Si -1.05 -1.62 -2.24; Si 1.01 1.27 2.75; O 2.78 -1.58 0.10; Si 0.21 0.07 -3.22; O -0.34 -2.69 1.76; O 0.02 1.62 -2.84; Si -0.55 3.16 0.75; Si 2.90 -0.93 1.59; Si -0.69 -3.44 0.35; O -2.60 -1.10 -2.15; Si -0.97 2.67 -2.12"}, "hops": [{"top_eV": 1.43, "neighbours_at_the_top_Å": "O 2.52, O 2.67", "next_site_eV": 0.08, "neighbours_there_Å": "none (the nearest is O at 2.92)", "guest_moves_Å": 6.5, "film's_largest_move_Å": 0.1, "lesser_sites_passed": 2}, {"top_eV": 1.79, "neighbours_at_the_top_Å": "O 2.50, O 2.50, O 2.59", "next_site_eV": 0.0, "neighbours_there_Å": "none (the nearest is O at 2.84)", "guest_moves_Å": 6.2, "film's_largest_move_Å": 0.1}], "film's_bonds_changed_at_the_end": "none", "lasting_change_in_the_film_eV": 0.0}}, "cell 2": {"search": "168 pulls and 5 bands met 14 sites and 8 converged saddles, in 5,078 force calls, of which the last 3,704 gained little or nothing.", "barrier_eV": {"r²SCAN": 1.74, "r²SCAN+rVV10": 1.67, "PBEsol": 1.48, "HSE06": 1.93, "DD-PBE0": 1.92}, "r²SCAN": {"lowest_site": {"film's_bonds_changed": "none", "neighbours_Å": "none (the nearest is O at 2.80)", "cell's_moment_μB": 0, "film's_strain_energy_eV": 0.22, "atoms_within_3.6_Å_of_the_guest_xyz": "O 1.19 -2.53 -0.07; O 2.11 1.84 -1.07; O -0.31 2.29 -1.91; O -3.09 0.38 -0.23; O -2.14 0.89 2.22; O 2.34 -1.58 1.99; O -0.25 -2.65 -2.22"}, "highest_top": {"distance_from_the_lowest_site_Å": 7.5, "film's_bonds_changed_since_then": "none", "neighbours_Å": "O 2.52, O 2.62, O 2.68", "cell's_moment_μB": 0, "film's_strain_energy_eV": 0.73, "atoms_within_3.6_Å_of_the_guest_xyz": "O -2.08 0.84 1.13; O -1.92 -1.71 0.50; O 0.74 2.58 0.07; O 2.58 0.80 -0.60; O 1.97 -1.75 -1.01; Si 2.41 -0.36 -1.73; O 1.26 0.11 -2.76; O -0.96 1.42 -2.58; Si 2.29 2.11 0.33; Si -2.80 -0.61 1.33; Si -0.85 -3.00 0.70; Si -2.57 2.15 0.18; O 1.34 -1.62 2.71; Si 1.28 -3.16 -0.53; O 2.43 1.66 1.86; Si -0.62 3.53 0.11"}, "hops": [{"top_eV": 1.56, "neighbours_at_the_top_Å": "O 2.54, O 2.62", "next_site_eV": 0.2, "neighbours_there_Å": "none (the nearest is O at 2.90)", "guest_moves_Å": 5.9, "film's_largest_move_Å": 0.2, "lesser_sites_passed": 1}, {"top_eV": 1.74, "neighbours_at_the_top_Å": "O 2.52, O 2.62, O 2.68", "next_site_eV": 0.0, "neighbours_there_Å": "none (the nearest is O at 2.80)", "guest_moves_Å": 8.5, "film's_largest_move_Å": 0.2}], "film's_bonds_changed_at_the_end": "none", "lasting_change_in_the_film_eV": 0.0}}}, "run_times": ["further relaxations at one charge, in r²SCAN at the searches' cutoff, in our DFT code, 2 runs (111 atoms): 53 to 55 s each on one H100.", "a stretch of the search for hops, in r²SCAN at the searches' cutoff, in our DFT code, 2 runs (111 atoms): 385 to 485 s each on one H100.", "single points in r²SCAN, with the search for lower states, in our DFT code, 4 runs (110 to 111 atoms): 125 to 233 s each on 8 vCPUs (AMD EPYC 9755).", "single points in r²SCAN, then r²SCAN+rVV10, then PBEsol, with the search for lower states, in our DFT code, 5 runs (111 atoms): 96 to 120 s each on 8 vCPUs (AMD EPYC 9755).", "single points in HSE06, then DD-PBE0, with the search for lower states, in our DFT code, 5 runs (111 atoms): 14 to 30 s each on one H100.", "relaxations of the film with the guest taken out, in r²SCAN at the searches' cutoff, in our DFT code, 2 runs (110 atoms): 131 to 165 s each on 4 vCPUs (AMD EPYC 9755)."]}